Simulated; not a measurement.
{"formula": "CrSe2", "space_group": "P-3m1", "property": "orbital make-up of the electronic states", "method": {"name": "r²SCAN+rVV10, with Löwdin's projections of the states", "program": "our DFT code", "known_error": "In our tests on 61 crystals, our DFT code and VASP agreed within 0.05 eV on a centre and 1 point on a share nine times in ten, but another choice of orbitals often changes a share by 10 to 60% of itself, and typically moves a centre by 0.1 eV, or by 0.3 for an early metal's d and 0.7 for a metal's p."}, "notes": ["Our DFT code projects the states on free atoms' orbitals, made orthogonal by Löwdin's method, and our own script averages over energy, so counts and shares are approximate.", "A shell's centre is the mean energy of the middle 80% of its filled states, over all its element's atoms, and its marks are the means around their 10% and 90% points. Its count includes its share of the bonds, so a formally empty shell has one too.", "Energies are from the Fermi level, and states are counted down to −17 eV. A shell may have gaps between its marks, so its centre is a mean and needn't be a level. Weight in a distant band can pull a mark far out, and the centre too.", "Densities of states are of both spins, and are converged to about 5%, except beside narrow peaks and in dips. Those at the Fermi level are averaged over about 0.1 eV, so beside a steep edge they take in its tail.", "The rest of the states lies in shells that aren't named, such as most elements' outer s, or in no orbital, as between the atoms. Most metals' empty p shells aren't projected on, so their neighbours' counts and shares take in part of that weight.", "These states are calculated without spin–orbit coupling, which would split Se 4p.", "The remaining notes are on the crystal's structure and ground state.", "Without a U, r²SCAN+rVV10 can turn an insulating sulfide or selenide with moments into a metal, as r²SCAN did GaV₄S₈ in our tests, though most such metals had no gap in HSE06 either.", "r²SCAN+rVV10 can give a metal moments that are too large, or that the real one lacks, and can choose the wrong order.", "r²SCAN's large moments on Cr made several metals' volumes over 5% too large in our tests."], "caution": "The crystal's structure or ground state is in some doubt; see the notes after the results.", "structure": {"cell": {"a": 3.515, "c": 5.678}, "sites": [["Cr", "1a", 0, 0, 0], ["Se", "2d", "1/3", "2/3", 0.2527]], "relaxed_in": "r²SCAN+rVV10", "starting_structure": "a calculated one from the Open Quantum Materials Database"}, "values": {"filled_shells": {"Cr 3d": {"electrons_per_atom": 4.8, "centre_eV": -1.99, "lower_mark_eV": -5.0, "upper_mark_eV": -0.5}, "Se 4p": {"electrons_per_atom": 4.4, "centre_eV": -2.67, "lower_mark_eV": -4.7, "upper_mark_eV": -0.7}}, "states_at_the_fermi_level_per_eV_per_atom": 0.49, "mean_states_per_eV_per_atom_in_ranges_from_the_fermi_level": {"−1.5 to 0 eV": 0.92, "−0.3 to 0 eV": 0.59, "0 to 0.3 eV": 0.42, "0 to 1.5 eV": 0.22}, "shares_at_the_fermi_level_percent": {"Se 4p": 62, "Cr 3d": 34, "the rest": 4}, "states_at_the_fermi_level_per_eV_per_atom_of_its_element": {"Cr 3d": 0.51, "Se 4p": 0.46}}, "ground_state": {"method": "r²SCAN+rVV10", "program": "our DFT code", "energy_above_hull_meV_per_atom": 43, "magnetic_order": "ferromagnetic"}, "notes_on_the_results": {"notes": ["Within 1.5 eV of the Fermi level the density of states, per eV and atom and averaged over about 0.1 eV, is highest (1.35) at −0.95 eV. Unaveraged, it is under 0.002, as in a gap or a very light band, from about +1.18 to +1.68 eV.", "The remaining notes are on the crystal's structure and ground state.", "The crystal's relaxation moved far from the starting structure.", "The crystal's relaxation began in space group C2/m with 3 atoms in the primitive cell, and ended within 0.03 Å of the higher symmetry of space group P-3m1."]}, "run_times": {"this_property": ["Our DFT code, r²SCAN+rVV10 single point with density of states (3 atoms, 864 k-points, 5,808-point k-mesh for the density of states, spin-polarised): 38 s on 16 vCPUs (Intel Xeon)."]}}